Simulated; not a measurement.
{"formula": "Cu3PtO6", "space_group": "P1", "property": "orbital make-up of the electronic states", "method": {"name": "r²SCAN+U (U = 3 eV on Cu), with Löwdin's projections of the states", "program": "our DFT code", "known_error": "In our tests on eleven compounds of Cr to Ni, VASP's U, which acts on other orbitals than our DFT code's, gave the d states 1 to 9 points more of the valence edge, in one made the lowest empty state another band's, and moved the d states' centre up by up to 0.4 eV and the anion's p down by up to 0.6 in the five where those were compared, while another choice of orbitals often changes a share by 10 to 60% of itself."}, "notes": ["Our DFT code projects the states on free atoms' orbitals, made orthogonal by Löwdin's method, and our own script averages over energy, so counts and shares are approximate.", "A shell's centre is the mean energy of the middle 80% of its filled states, over all its element's atoms, and its marks are the means around their 10% and 90% points. Its count includes its share of the bonds, so a formally empty shell has one too.", "What a shell has below the lowest energy that is counted, as in the 2s bands of N, O and F, is left out, so its count can be short.", "Energies are from the Fermi level, and states are counted down to −12 eV. A shell may have gaps between its marks, so its centre is a mean and needn't be a level. Weight in a distant band can pull a mark far out, and the centre too.", "The U lowers the filled states of the shell that it acts on and raises the empty ones, so these figures depend on its size.", "Densities of states are of both spins, and are converged to about 5%, except beside narrow peaks and in dips. Those at the Fermi level are averaged over about 0.1 eV, so beside a steep edge they take in its tail.", "The rest of the states lies in shells that aren't named, such as most elements' outer s, or in no orbital, as between the atoms. Most metals' empty p shells aren't projected on, so their neighbours' counts and shares take in part of that weight.", "These states are calculated without spin–orbit coupling, which would split Pt 5d.", "The remaining notes are on the crystal's structure and ground state.", "r²SCAN+U can choose the wrong magnetic order, or give one to a crystal that really has none.", "With a U, an order of the d orbitals can distort a crystal far more than it really does."], "caution": "The crystal's structure or ground state is in some doubt; see the notes after the results.", "structure": {"cell": {"a": 4.984, "b": 5.082, "c": 5.289, "alpha": 62.71, "beta": 89.05, "gamma": 61.84}, "sites": [["Cu", "1a", 0, 0, 0], ["Cu", "1a", 0.2034, 0.591, 0.6034], ["Cu", "1a", 0.724, 0.5553, 0.1443], ["Pt", "1a", 0.5172, 0.9666, 0.5387], ["O", "1a", 0.1286, 0.0646, 0.3224], ["O", "1a", 0.2856, 0.1154, 0.8015], ["O", "1a", 0.4279, 0.4491, 0.3285], ["O", "1a", 0.591, 0.4959, 0.8108], ["O", "1a", 0.8067, 0.7837, 0.3171], ["O", "1a", 0.9111, 0.7759, 0.8218]], "relaxed_in": "r²SCAN+U (U = 3 eV on Cu)", "starting_structure": "a calculated one from the Alexandria database"}, "values": {"filled_shells": {"Cu 3d": {"electrons_per_atom": 9.1, "centre_eV": -4.2, "lower_mark_eV": -6.6, "upper_mark_eV": -1.9}, "Pt 5d": {"electrons_per_atom": 7.4, "centre_eV": -4.28, "lower_mark_eV": -7.2, "upper_mark_eV": -0.7}, "O 2p": {"electrons_per_atom": 5.0, "centre_eV": -3.72, "lower_mark_eV": -7.0, "upper_mark_eV": -0.9}}, "states_at_the_fermi_level_per_eV_per_atom": 0.15, "mean_states_per_eV_per_atom_in_ranges_from_the_fermi_level": {"−1.5 to 0 eV": 0.63, "−0.3 to 0 eV": 0.41, "0 to 0.3 eV": 0.26, "0 to 1.5 eV": 0.27}, "shares_at_the_fermi_level_percent": {"O 2p": 56, "Cu 3d": 23, "Pt 5d": 17, "the rest": 3}, "states_at_the_fermi_level_per_eV_per_atom_of_its_element": {"Cu 3d": 0.11, "Pt 5d": 0.25, "O 2p": 0.14}}, "ground_state": {"method": "r²SCAN+U", "program": "our DFT code", "energy_above_hull_meV_per_atom": 102, "magnetic_order": "antiferromagnetic", "kind_of_order_is_decided_in_this_method": false}, "notes_on_the_results": {"notes": ["Within 1.5 eV of the Fermi level the density of states, per eV and atom and averaged over about 0.1 eV, is highest (0.76) at −0.40 eV. Unaveraged, it is under 0.002, as in a gap or a very light band, from about +0.43 to +0.67 eV.", "The remaining notes are on the crystal's structure and ground state.", "The crystal's relaxation began in space group R3 with 10 atoms in the primitive cell, and didn't keep that symmetry.", "The magnetic order is undecided, since the lowest states are too close to rank with confidence.", "Against the structure on which the magnetic orders were first compared, the lowest one's relaxation strains the crystal by up to 4.9% and shifts atoms by up to 0.11 Å.", "The electrons with a U may settle in several states, and this is the lowest that a search found in this cell.", "The crystal comes out as a metal with its U, which suits insulators: a U favours moments, and an order of charges or orbitals that would open a gap can be missed.", "Spin–orbit coupling takes the ground state's density of states at the Fermi level from 0.15 to 0.22 per eV per atom."]}, "run_times": {"this_property": ["Our DFT code, r²SCAN+U single point with density of states (20 atoms, 320 k-points, 1,680-point k-mesh for the density of states, spin-polarised): 9.3 min on 16 vCPUs (AMD EPYC)."]}}